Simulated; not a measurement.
{"fragment": "SiHCl2", "formula": "SiHCl2", "covered_by": "F*, 8 in the cell, or 5.1 a nm²", "face": "PtSi(011)", "about": "Part of a network of reactions for the thermal atomic layer deposition of PtSi on itself. The slab was cut from the crystal at rev-vdW-DF2's lattice (a = 5.657, b = 3.626, c = 5.967 Å), and is 8.2 Å thick, with its lowest 50% of atoms held and Si outermost. In rev-vdW-DF2 it had the lowest surface energy of 37 endings of 9 low-index faces that aren't polar, each in its smallest cell, at chemical potentials midway between those of the film's equilibria with its two neighbouring solids. In rev-vdW-DF2's tests of this slab with Cl, CO and an adatom, a finer k-mesh than the energies' moved an energy of adsorption by up to 0.02 eV (1.4%), and more held layers by 0.11 eV (9.7%), where the percentages are of those energies' mean size.", "method": "Plane-wave PAW DFT in our DFT code. rev-vdW-DF2 made the structures and vibrations, from starts that learned potentials proposed, and r²SCAN+rVV10, optB88-vdW and RPBE are single points on those structures. optB88-vdW is close kin to rev-vdW-DF2, so their agreement shows little. RPBE has no dispersion, so it binds large fragments too weakly, to the slab and to each other. A star marks what is adsorbed. Energies are electronic, with no zero-point energy unless they say so. PET-MAD ran with D3 dispersion. The slab is Pt48Si48, with its lowest 48 atoms held, in a cell of 1.58 nm² by 25 Å, with a dipole correction. Its k-mesh is 2×2 shifted for structures and 2×2 shifted for energies, which are extrapolated from a Gaussian smearing of 0.2 eV. Each energy had a search for lower electronic states. rev-vdW-DF2's also tested for a magnet, and the other methods have spin only where it found one. In a bond or a structure the slab's atoms are marked (s) and the layer's (l), and z is from the slab's highest atom under the layer alone. Atoms count as bonded within 1.22 times the sum of their covalent radii plus 0.1 Å, and hollows of different stacking aren't told apart. Wavenumbers are with the slab held still, so by the reduced mass the stretch of a bond to one of its atoms is too low, by up to about half where that atom is much the lighter. The layer is held still too, so the stretch of a heavy atom's bond to one of its light atoms can be several times too low. The layer's copies are spectators, and whatever the equation names is added to them. Every structure has that same count, which stay whole on the slab but are arranged anew, and its energy is taken against the layer alone, as its own search arranged it, which needn't be the lowest way. What is added can squeeze the spectators into the rest of a small cell, which can cost more than on a wide face at this coverage. Only a metal atom that is added, bare or in a complex, may bond to spectators, and not if one of its ligands is their like. Any other bond to one counts as another species, and so as another step. Whether such a layer would form, or last at a process's temperature, isn't tested here.", "the_layer_alone_in_rev-vdW-DF2": {"copies_by_their_bonds": {"F to 1 Si": 8}}, "known_errors": ["Against 9 binding energies of H, O and small molecules on Ru, Rh and Ir, derived from measurements, the mean absolute error was 0.33 eV (29% of the mean size) in rev-vdW-DF2, 0.49 (43%) in r²SCAN+rVV10, 0.33 (29%) in optB88-vdW and 0.29 (25%) in RPBE. In rev-vdW-DF2, all of them were too strong. RPBE's error is mostly that of NH₃ and two alkanes, which it binds too weakly or not at all. In rev-vdW-DF2, 7 differences between them of over 0.2 eV (0.61 on average) were 25% off, and 100% had the right sign. So rev-vdW-DF2 missed our pass mark (0.2 eV and 25%, with differences under 50% off and 85% right in sign). Trends between faces are barely tested. No measured case had a halogen, a precursor or a large ligand, or was on Mo or a compound.", "That check is of clean faces. Among spectators only two values were checked, water's binding among O on Ru and CO's barrier to burning among O on Rh (with 0.44 of a layer, against the measured 0.5), and the mean absolute error was 0.18 eV (20% of the mean size) in rev-vdW-DF2, 0.33 (37%) in r²SCAN+rVV10, 0.18 (21%) in optB88-vdW and 0.27 (30%) in RPBE. These are too few for a pass.", "A lower arrangement may exist. A fragment that is no step's reactant has seldom had such a start.", "Of 161 random states and tops on covered faces, a search twice as long from another seed found one lower by over 0.1 eV for 29 (18%), by 1.12 eV at most, and only a higher one for 25. It found one for 1 of the 2 that had none.", "In 14 random cases with no spin in the narrower cells, VASP's r²SCAN+rVV10 gave the saddles' heights over their two ends within 0.008 eV of this program's on average (1.0% of their mean size), and 0.04 eV at worst."], "search": "The learned potential PET-MAD relaxed 56 starts, and then 32 changes to the lowest. Some were set aside, as one of the slab's atoms left its site (19 starts); a spectator rose out of contact with the slab (5 starts). Another learned potential relaxed the lowest again. DFT relaxed 2 of the proposed structures.", "reaction": "2 HCl(g) + SiH4(g) → SiHCl2* + 2.5 H2(g)", "its_energy_eV": {"covered": {"rev-vdW-DF2": -2.04, "r²SCAN+rVV10": -2.24, "optB88-vdW": -2.16, "RPBE": -0.85, "range": "1.39 eV, 76% of their mean size (0.20 eV without RPBE)", "signs": "agree"}, "clean": {"rev-vdW-DF2": -2.63, "r²SCAN+rVV10": -2.85, "optB88-vdW": -2.72, "RPBE": -1.92}}, "rise_from_the_clean_face_eV": {"rev-vdW-DF2": 0.58, "r²SCAN+rVV10": 0.61, "optB88-vdW": 0.56, "RPBE": 1.07, "range": "0.51 eV, 72% of their mean size (0.05 eV without RPBE)", "signs": "agree"}, "in_rev-vdW-DF2": {"bonded": "Si to 1 Pt", "bonded_on_the_clean_face": "Si to 1 Si", "bonds_to_the_slab_Å": {"Si2–Pt(s)": [2.44]}, "own_bonds_Å": {"Cl1–Si2": 2.08, "Si2–H3": 1.48, "Si2–Cl4": 2.07}, "bader_charge_e": 0.28, "bader_charges_e": {"Cl1": -0.72, "Si2": 2.31, "H3": -0.59, "Cl4": -0.72}, "work_function_eV": {"the_layer_alone": 6.17, "with_it": 6.18}, "wavenumbers_cm-1": "58 79 86 115 123 199 278 481 532 754 798 2204", "to_the_nearest_spectators_Å": ["Cl1–F(l) 3.02", "Si2–F(l) 3.05", "Si2–F(l) 3.13"], "structure_Å": "Cl1 0.00 0.00 2.33; Si2 0.57 1.94 1.83; H3 -0.27 2.79 2.71; Cl4 2.51 2.24 2.47; Pt(s) 0.27 2.41 -0.54; F(l) 2.79 -0.87 1.57; F(l) 0.62 4.98 1.67; F(l) -2.52 2.30 1.52"}, "run_times": ["a search for a fragment's layers with the learned potential PET-MAD (120 atoms): 4,439 s on 16 vCPUs (AMD EPYC).", "anneals by molecular dynamics, and relaxations with a learned potential, and not DFT (104 atoms): 102 s on one shared H100.", "relaxations with a learned potential, and not DFT, 2 runs (104 to 108 atoms): 1 s each on one shared H100.", "rev-vdW-DF2 relaxation of a slab in our DFT code, 5 runs (104 to 108 atoms): 70 to 130 s each on 16 vCPUs (AMD EPYC).", "rev-vdW-DF2 single point on a slab in our DFT code, with a search for lower electronic states, 3 runs (104 to 108 atoms): 52 to 448 s each on 16 vCPUs (AMD EPYC).", "a search for a fragment's poses with the learned potential PET-MAD (100 atoms): 444 s on 16 vCPUs (AMD EPYC).", "a search for a fragment's poses among spectators with the learned potential PET-MAD (108 atoms): 449 s on 16 vCPUs (Intel Xeon).", "r²SCAN+rVV10 single point on a slab in our DFT code, with a search for lower electronic states, 2 runs (104 to 108 atoms): 217 to 228 s each on 16 vCPUs (AMD EPYC).", "optB88-vdW single point on a slab in our DFT code, with a search for lower electronic states, 2 runs (104 to 108 atoms): 55 to 65 s each on 16 vCPUs (AMD EPYC).", "RPBE single point on a slab in our DFT code, with a search for lower electronic states, 2 runs (104 to 108 atoms): 36 to 40 s each on 16 vCPUs (AMD EPYC).", "rev-vdW-DF2 force constants of an adsorbate by finite differences in our DFT code (108 atoms): 685 s on 16 vCPUs (AMD EPYC)."]}